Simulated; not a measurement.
{"formula": "Ba3PtO6", "space_group": "C2/m", "property": "Bader charges", "method": {"name": "r²SCAN, with Bader's analysis of the density", "program": "our DFT code", "known_error": "In our tests on over 100 crystals, our DFT code's and VASP's mean charges of an element differed by 0.01 e in the median, and by about 0.3 e at most, in perchlorates, where our DFT code's match a calculation with all the electrons."}, "notes": ["Sites are numbered by element in the order of the structure's list, and are given only where an element's atoms differ by 0.05 e or more.", "A Bader charge is not an oxidation state: in a salt it's usually smaller, and in an alloy it also counts how the atoms share the space.", "Our own script averages the atoms' charges, and gives any maximum of the density on a bond between two like atoms of a non-metal or metalloid to those atoms.", "Electrons between the atoms, as in an electride, count as an atom's unless the density has a maximum there.", "The values leave out spin–orbit coupling.", "The remaining notes are on the crystal's structure and ground state.", "The ground state's two gaps alone don't show whether spin–orbit coupling has inverted the bands.", "Without a U, r²SCAN can turn an insulating oxide or halide with moments into a metal.", "The magnetic orders were compared without spin–orbit coupling, which is strong on Pt, and can change which is lowest.", "r²SCAN can give a metal moments that are too large, or that the real one lacks, and can choose the wrong order."], "caution": "The crystal's structure or ground state is in some doubt; see the notes after the results.", "values": {"mean_charges_e": {"Ba": 1.57, "Pt": 1.99, "O": -1.12}, "charges_of_unlike_sites_e": {"Ba1": 1.54, "Ba2": 1.59}, "mean_basin_volumes_Å3": {"Ba": 23.8, "Pt": 11.1, "O": 14.4}}, "structure": {"cell": {"a": 10.468, "b": 6.074, "c": 6.35, "beta": 123.38}, "sites": [["Ba", "2a", 0, 0, 0], ["Ba", "4i", 0.2395, 0, 0.7247], ["Pt", "2d", 0, 0.5, 0.5], ["O", "4i", 0.2915, 0, 0.2058], ["O", "8j", 0.0535, 0.2724, 0.3421]], "relaxed_in": "r²SCAN", "starting_structure": "a calculated one from the Alexandria database"}, "ground_state": {"method": "r²SCAN", "program": "our DFT code", "energy_above_hull_meV_per_atom": 61, "magnetic_order": "ferromagnetic"}, "notes_on_the_results": {"notes": ["The remaining notes are on the crystal's structure and ground state.", "The crystal's relaxation began in space group P2_1/c with 20 atoms in the primitive cell, and ended within 0.03 Å of the higher symmetry of space group C2/m.", "By the formula's charges, its Pt has four 5d electrons, and in an octahedron spin–orbit coupling usually leaves such an ion with no moment (J = 0). So the real crystal may well have no moments on Pt, and no order of them. In our tests K₂OsBr₆ and Ba₂YIrO₆ kept their moments even with the coupling, though both are really non-magnetic (Warzanowski et al., doi:10.1103/PhysRevB.108.125120, 2023; and Hammerath et al., arXiv:1707.06027, 2017)."]}, "run_times": {"this_property": ["Our DFT code, r²SCAN single point with Bader charges (20 atoms, 256 k-points, spin-polarised): 71 s on 16 vCPUs (AMD EPYC)."]}}